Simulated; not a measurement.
{"formula": "Ni5PtAl6", "space_group": "Cmmm", "property": "electric field gradients and quadrupole couplings", "method": {"name": "r²SCAN", "program": "our DFT code", "known_error": "These runs use's own PAW data, which differ from the ground state's."}, "notes": ["The gradients are for atoms at rest. Vzz is the tensor's principal value of largest size. A coupling is the size of eQVzz/h, for the isotope's tabulated quadrupole moment Q (Stone, IAEA, INDC(NDS)-0833, 2021). A site's number counts its element's sites in the structure's order.", "Spin–orbit coupling is left out, which can move the gradients at and beside Pt. In our tests it moved some heavy elements' by next to nothing, and Bi's in Bi₂Se₃ by over half.", "We haven't compared a gradient at Pt with measurement, so the known error doesn't cover it."], "caution": "Some of these results are doubtful; see the notes after them.", "values": {"sites": {"Ni1": {"Vzz_1e21_V_per_m2": 0.17, "asymmetry": 0.35, "isotope": "61Ni", "quadrupole_coupling_size_MHz": 0.65, "highest_NQR_line_MHz": 0.332}, "Ni2": {"Vzz_1e21_V_per_m2": -0.07, "asymmetry": 0.28, "isotope": "61Ni", "quadrupole_coupling_size_MHz": 0.265, "highest_NQR_line_MHz": 0.134}, "Ni3": {"Vzz_1e21_V_per_m2": null}, "Pt": {"Vzz_1e21_V_per_m2": 1.68, "asymmetry": 0.36, "Vzz_axis": "along c"}, "Al1": {"Vzz_1e21_V_per_m2": 0.29, "asymmetry": 0.37, "isotope": "27Al", "quadrupole_coupling_size_MHz": 1.04, "highest_NQR_line_MHz": 0.305}, "Al2": {"Vzz_1e21_V_per_m2": -0.2, "asymmetry": 0.48, "isotope": "27Al", "quadrupole_coupling_size_MHz": 0.705, "highest_NQR_line_MHz": 0.203}}}, "structure": {"cell": {"a": 4.098, "b": 12.3, "c": 5.819}, "sites": [["Ni", "2a", 0, 0, 0], ["Ni", "4i", 0, 0.3354, 0], ["Ni", "4j", 0, 0.3342, 0.5], ["Pt", "2d", 0, 0, 0.5], ["Al", "4l", 0, 0.5, 0.2382], ["Al", "8n", 0, 0.1714, 0.2448]], "relaxed_in": "r²SCAN", "starting_structure": "a calculated one from the Alexandria database"}, "ground_state": {"method": "r²SCAN", "program": "our DFT code", "energy_above_hull_meV_per_atom": 20, "magnetic_order": "none"}, "notes_on_the_results": {"notes": ["In 10²¹ V/m², Vzz comes out as −0.22 (asymmetry 0.51) at Ni3. That isn't given as a value, since it changes much with the k-points.", "At Pt, a coarser mesh of k-points changes the gradient by 12%.", "By Löwdin's projections in our DFT code, Pt's d orbitals hold 9.07 electrons, and dxy + dx²−y² − (dxz + dyz)/2 − dz² is −0.01, with z along the axis of Vzz. These counts move charge from anions to cations, so they compare only between sites with like neighbours, and to about 0.03 electron. A positive imbalance makes Vzz more positive, but uneven p orbitals, which aren't counted, often outweigh it.", "The gradient at Pt is what is left of large parts that cancel.", "The gradient at Ni1 and Ni2 is less sure than the known error says. In our repeats of gradients over 0.3 × 10²¹ V/m² that passed our other checks, our DFT code's and VASP's sizes differed by over a quarter at 17 of 48 sites of Ni, against 4% of the sites of most other elements.", "At Ni1, Ni2, Al1 and Al2, a coarser mesh of k-points may change the gradient by up to a quarter, or by 0.04 × 10²¹ V/m² where it is small."]}, "run_times": {"this_property": ["Our DFT code, r²SCAN single point with electric field gradients (12 atoms, 1,280 k-points): 24 s on 4 vCPUs (Intel Xeon).", "Our DFT code, r²SCAN single point with electric field gradients on a coarser k-mesh as a check (12 atoms, 576 k-points): 51 s on 4 vCPUs (Intel Xeon).", "Our DFT code, r²SCAN single point (12 atoms, 576 k-points): 36 s on 4 vCPUs (AMD EPYC).", "Together these used 7.4 vCPU-minutes."]}}